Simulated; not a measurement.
{"formula": "Ca4Sb2O", "space_group": "I4/mmm", "property": "self-trapping of a carrier as a small polaron", "of": {"carrier": "hole"}, "method": {"name": "r²SCAN+rVV10 supercell at one k-point, searched from several distortions in PBEsol, with the carrier's self-interaction avoided by taking its energy from an orbital of the distorted, neutral cell and its forces from a run with a twentieth of it", "program": "VASP 6.6.1, with our DFT code for the permittivities", "known_error": "In 34 cases in oxides and halides, of which only three were free holes, it agreed with measurement on whether a carrier traps itself."}, "notes": ["A starting distortion around a single atom was calculated for Sb, Ca and O.", "The values leave out spin–orbit coupling.", "The remaining notes are on the crystal's structure and ground state.", "The gap in r²SCAN+rVV10 is typically 20 to 30% too narrow, by our tests.", "With spin–orbit coupling a gap in r²SCAN+rVV10 is usually too narrow, so it needn't be nearer the real one than the gap without."], "values": {"trapping_energy_eV": 0.0}, "structure": {"cell": {"a": 4.668, "c": 16.212}, "sites": [["Ca", "4c", 0, 0.5, 0], ["Ca", "4e", 0, 0, 0.1651], ["Sb", "4e", 0, 0, 0.3607], ["O", "2a", 0, 0, 0]], "relaxed_in": "r²SCAN+rVV10", "starting_structure": "a measured one from the Crystallography Open Database"}, "ground_state": {"method": "r²SCAN+rVV10", "program": "our DFT code", "energy_above_hull_meV_per_atom": 0, "magnetic_order": "none"}, "notes_on_the_results": {"notes": ["The supercell has 49 atoms, and its images lie 10.4 Å apart. In that cell, at one mean-value k-point, away from Γ, VASP relaxed four starting distortions with PBEsol, in which none bound the hole, and then the likeliest of them with r²SCAN+rVV10. In r²SCAN+rVV10, at that k-point, the undistorted cell's highest filled orbital is 76% on Sb, 17% on Ca and 7% on O, counting only what lies within spheres about the atoms.", "No self-trapped hole was found. From the likeliest starting structure it spread too far to count as localised in both functionals, even when the forces that it exerts on the atoms were artificially increased. So the trapping energy is given as 0. A large polaron, wider than the cell, isn't ruled out."]}, "run_times": {"this_property": ["Our DFT code, r²SCAN single point, 2 runs (7 atoms): 6 s (75 k-points) and 7 s (243 k-points) on 4 vCPUs (Intel Xeon Platinum 8488C).", "Our DFT code, r²SCAN single point with band energies, 5 runs (7 atoms, 75 k-points): from 4 s (bands at 5 k-points) to 8 s (bands at 55 k-points) on 4 vCPUs, summing to 29 s.", "Our DFT code, r²SCAN DFPT Γ-point phonons, permittivity and Born charges with their ground state (7 atoms, 100 k-points, 600-point k-mesh for the density and further k-points of its own for the field's response): 37 s on 16 vCPUs (AMD EPYC).", "pydefect, finite-size charge corrections: 3 s on 4 vCPUs (AMD EPYC)."]}}